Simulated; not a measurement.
{"formula": "CsPtS2", "space_group": "Cmcm", "property": "relaxed structure and formation energy", "method": {"name": "r²SCAN+rVV10", "program": "dft", "known_error": "On compounds with a large volume per atom in our tests, it missed measured formation enthalpies by 0.06 eV per atom and volumes by 1.7% on average. Its competing phases and elements may have used any of our builds. Put on one zero, their energies agreed within 0.13 meV per atom in nine of ten, but about one magnetic run in fifty ended in another state."}, "notes": ["A learned potential took the relaxation's first steps, and DFT finished it. No distortion of lower symmetry was looked for, except any that an order of spins or orbitals brings, so the crystal may be unstable against one.", "The values with spin–orbit coupling rest on a further run, with no atom moved and the spins started along c. All the others leave it out.", "The hull is built from a list of measured and predicted phases of these elements, in the same method. Most of those were relaxed by a learned potential and then loosely by DFT, which in a few left the potential's cell as it was.", "In our tests the cohesive energies of 22 transition metals missed by 0.4 eV per atom on average, and a compound carries its elements' errors in proportion.", "The formation energy is relative to bcc Cs, fcc Pt and orthorhombic S₈.", "Our list of phases has no other structure of this formula, so none was compared.", "Its gap is called direct or indirect in the zone of the magnetic cell, which is twice as large as the crystal's primitive cell and folds its bands.", "r²SCAN+rVV10 can choose the wrong magnetic order, or give one to a crystal that really has none."], "caution": "Some of these results are doubtful; see the notes after them.", "structure": {"cell": {"a": 6.185, "b": 13.271, "c": 6.939}, "sites": [["Cs", "4c", 0, 0.1574, 0.25], ["Pt", "4c", 0, 0.4986, 0.25], ["S", "8f", 0, 0.3861, 0.5018]], "relaxed_in": "r²SCAN+rVV10", "before_relaxation": {"source": "a calculated one from the Alexandria database", "space_group": "Cmcm", "cell": {"a": 6.254, "b": 13.813, "c": 7.031}, "sites": [["Cs", "4c", 0, 0.1635, 0.25], ["Pt", "4c", 0, 0.4992, 0.25], ["S", "8f", 0, 0.3906, 0.5009]]}}, "values": {"formation_energy_eV_per_atom": -0.76, "energy_above_hull_meV_per_atom": 151, "cohesive_energy_eV_per_atom": 4.02, "band_gap_eV": 0.27, "gap_is_direct": false, "least_direct_gap_eV": 0.33, "density_g_per_cm3": 4.57, "volume_Å3_per_atom": 35.59, "magnetic_order": "antiferromagnetic", "kind_of_order_is_decided_in_this_method": true, "net_moment_μB_per_formula_unit": 0.0, "formation_energy_with_spin_orbit_eV_per_atom": -0.758, "band_gap_with_spin_orbit_eV": 0.25, "dimensions_of_bonding": 3, "is_polar": false, "nearest_neighbours_Å": {"Pt–S": 2.3, "Cs–S": 3.5}, "neighbours": {"Cs": "6 S (2 at 3.50 and 4 at 3.59 Å)", "Pt": "4 S at 2.30 Å [PtS₄ square, angles 82 to 99°]", "S": "2 Pt at 2.30 Å (98° apart) and 3 Cs (1 at 3.50 and 2 at 3.59 Å)"}, "shortest_distances_of_other_pairs_Å": {"Pt–Pt": 3.47, "Cs–Pt": 3.74}, "lowest_mixture_of_other_formulas": [{"formula": "CsPt2S3", "space_group": "R-3m", "share_of_atoms": 0.643, "formation_energy_eV_per_atom": -0.82, "structure_is_by_analogy": true}, {"formula": "Cs2S3", "space_group": "Cmc2_1", "share_of_atoms": 0.179, "formation_energy_eV_per_atom": -1.021, "structure_is_from": "the Materials Project"}, {"formula": "Cs2PtS2", "space_group": "Immm", "share_of_atoms": 0.179, "formation_energy_eV_per_atom": -1.125, "structure_is_by_analogy": true}], "energy_above_that_mixture_meV_per_atom": 151}, "notes_on_the_results": {"notes": ["Through its 4 S, Pt shares edges with 2 Pt. That count leaves out Cs.", "In its magnetic order, a distortion strains the crystal by up to 0.3% and shifts atoms by up to 0.03 Å, which is averaged out in the structure that is given.", "Spin–orbit coupling changes the gap by at most a third, and on average narrows the direct gaps by under a third of the least one, so the bands are taken not to be inverted by it.", "In r²SCAN+rVV10, a gap as narrow as this crystal's is often half the real one, or less."]}, "run_times": {"relaxation_and_ground_state": ["The learned potential PET-MAD, first guess at the structure, which DFT may not use (8 atoms): 13 s on 4 vCPUs (AMD EPYC).", "r²SCAN+rVV10 single point, 6 runs (8 atoms): from 12 s (135 k-points, light settings) to 75 s (135 k-points, spin-polarised, light settings) on 4 vCPUs (Intel Xeon), summing to 2.8 min.", "r²SCAN+rVV10 single point, 13 runs (spin-polarised, light settings): from 11 s (16 atoms, 72 k-points) to 1.8 min (32 atoms, 64 k-points) on 16 vCPUs (Intel Xeon), summing to 4.9 min.", "r²SCAN+rVV10 relaxation, 14 runs: from 14 s (16 atoms, 45 k-points, spin-polarised, 2 steps) to 2.1 min (16 atoms, 192 k-points, spin-polarised, 4 steps) on 16 vCPUs (Intel Xeon), summing to 9.8 min.", "r²SCAN+rVV10 single point with band energies, 4 runs (16 atoms, spin-polarised): from 20 s (24 k-points, bands at 14 k-points) to 84 s (192 k-points, bands at 62 k-points) on 16 vCPUs (Intel Xeon), summing to 3.9 min.", "r²SCAN+rVV10+SOC single point with band energies, 2 runs (16 atoms, 24 k-points): 70 s (bands at 14 k-points) and 78 s (with a search for the band edges over many further k-points) on 16 vCPUs (Intel Xeon).", "Together these used 5.8 vCPU-hours."]}}